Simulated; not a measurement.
{"formula": "Ba2Bi2O7", "space_group": "Imma", "property": "point defect", "of": {"defect": "interstitial H"}, "method": {"name": "HSE06 supercell at one k-point, with the atoms held where r²SCAN left them after a search in PBEsol, and corrected for its size", "program": "VASP 6.6.1, with our DFT code for the band gap and the permittivities, and pydefect 0.10.1 for the correction", "known_error": "Hydrogen's levels were 0.09 eV from measured ones on average in eight semiconductors."}, "notes": ["Charges from +1 to −1 were calculated, in a supercell of 88 atoms whose images lie 11.4 Å apart. There, at one mean-value k-point, away from Γ, VASP relaxed ten defect structures with PBEsol, and then, with r²SCAN, the best at each charge that the defect held. A relaxation stops, often at its first step in the second functional, once it is predicted to gain under 4 meV more in the first or 8 meV in the second, and that gain is counted. One that runs out of steps may have up to 50 meV left. The size correction (after Kumagai and Oba) uses a static permittivity of 16.5 to 19.4 by axis.", "Only its likeliest places were calculated, so a lower one may have been missed. Only the nearest neighbours are listed, so longer bonds may be left out.", "A shallow level's depth isn't the hybrid's own, since the model takes its mass and permittivity from the study in r²SCAN."], "caution": "Some of these results are doubtful; see the notes after them.", "structure": {"cell": {"a": 8.011, "b": 11.038, "c": 8.175}, "sites": [["Ba", "4a", 0, 0, 0], ["Ba", "4c", 0.25, 0.25, 0.25], ["Bi", "4b", 0, 0, 0.5], ["Bi", "4d", 0.25, 0.25, 0.75], ["O", "4e", 0, 0.25, 0.8512], ["O", "8h", 0, 0.0915, 0.2851], ["O", "16j", 0.204, 0.1192, 0.5673]], "relaxed_in": "r²SCAN", "starting_structure": "a guess, made by putting other elements into another crystal's structure, and relaxing or resizing it with learned potentials"}, "values": {"host_band_gap_eV": 1.43, "stable_charges": [1, 0], "transition_levels": [{"charges": "+1/0", "above_valence_band_eV": 1.42, "below_conduction_band_eV": 0.01, "kind": "shallow donor"}]}, "ground_state": {"method": "r²SCAN", "program": "our DFT code", "energy_above_hull_meV_per_atom": 0, "magnetic_order": "none"}, "notes_on_the_results": {"notes": ["VASP then ran HSE06 on two of the defect's structures and on the perfect cell, with the atoms held. Those are the states that were stable in r²SCAN or might become so, and the hybrid hasn't tested any other charge. The valence-band top is the perfect cell's highest level, moved by r²SCAN's step from its k-point to the true top, and the gap of 1.4 eV is HSE06's by our DFT code. These values leave out spin–orbit coupling, which widens the ground state's gap by 0.03 eV.", "As the Fermi level rises through the gap, the defect's charge goes from +1 to 0. (+1/0) is shallow: no deeper state of its electron was found, and a hydrogen-like model with a calculated band mass of 0.32 free-electron masses binds it by roughly 0.013 eV. No negative state was found to be stable in the gap.", "Counting from the valence-band top, the study from r²SCAN's energies, in the same gap, has (+1/0) shallow, about 0.013 eV from the conduction-band bottom by a hydrogen-like model.", "At a charge of +1, it has 1 O at 0.99 Å.", "In HSE06 some of the charge is in a band at a charge of 0, so that state is left out.", "These further numbers aren't settled. A state at a charge of 0 isn't counted, since some of the charge is in a band. If it is counted, then by HSE06's own states, at +1 and 0, (+1/0) lies 0.26 eV inside the conduction band. The energy of so spread an electron depends on the cell. At its one k-point, the perfect crystal's lowest empty level lies 0.42 eV above the conduction-band bottom, and the electron gains up to 0.09 eV by exchange with itself.", "The remaining notes are on the crystal's structure and ground state.", "At its size, the gap in r²SCAN is typically 20 to 40% too narrow, by our tests, and can be under half the real one."]}, "run_times": {"this_property": ["Our DFT code, r²SCAN single point (22 atoms, 3×3×3 k-mesh): 15 s on 4 vCPUs (AMD EPYC).", "Our DFT code, HSE06 single point with band energies (22 atoms, 48 k-points, bands at 3 k-points): 19 min on 16 vCPUs (AMD EPYC).", "Our DFT code, r²SCAN single point with band energies (22 atoms, 4×4×4 k-mesh, bands at 4 k-points): 18 s on 4 vCPUs (AMD EPYC).", "Our DFT code, r²SCAN DFPT Γ-point phonons, permittivity and Born charges with their ground state (22 atoms, 4×4×4 k-mesh, further k-points of its own for the field's response): 2.5 min on 16 vCPUs (AMD EPYC).", "pydefect, finite-size charge corrections, 11 runs: 2 to 4 s each on 4 vCPUs, summing to 33 s.", "Its runs, timed or not, include those on the perfect crystal, and the semilocal search for the defect's structures."]}}